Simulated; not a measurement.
{"formula": "Ba6Te3SeS2", "space_group": "C2/m", "property": "point defect", "of": {"defect": "F on Te's site", "site": ["Te", "4g", 0, 0.3351, 0]}, "method": {"name": "HSE06 supercell at one k-point, with the atoms held where r²SCAN+rVV10 left them after a search in PBEsol, and corrected for its size", "program": "VASP 6.6.1, with our DFT code for the band gap and the permittivities, and pydefect 0.10.1 for the correction"}, "notes": ["Charges from +1 to −1 were calculated, in a supercell of 48 atoms whose images lie 12.6 Å apart. There, at one mean-value k-point, away from Γ, VASP relaxed eleven defect structures with PBEsol, and then, with r²SCAN+rVV10, the best at each charge that the defect held. A relaxation stops, often at its first step in the second functional, once it is predicted to gain under 4 meV more in the first or 8 meV in the second, and that gain is counted. One that runs out of steps may have up to 50 meV left. The size correction (after Kumagai and Oba) uses a static permittivity of 12.1 to 12.3 by axis. Of two sites it is on the one that is lowest at a charge of +1, by 0.28 eV in PBEsol. Its other charges were started only there, and on another site its levels may differ.", "Only the nearest neighbours are listed, so longer bonds may be left out.", "A shallow level's depth isn't the hybrid's own, since the model takes its mass and permittivity from the study in r²SCAN.", "The remaining notes are on the crystal's structure and ground state.", "The gap in r²SCAN+rVV10 is typically 20 to 30% too narrow, by our tests.", "With spin–orbit coupling a gap in r²SCAN+rVV10 is usually too narrow, so it needn't be nearer the real one than the gap without."], "caution": "Some of these results are doubtful; see the notes after them.", "values": {"host_band_gap_eV": 2.35, "stable_charges": [1, 0], "transition_levels": [{"charges": "+1/0", "above_valence_band_eV": 2.31, "below_conduction_band_eV": 0.04, "kind": "shallow donor"}]}, "structure": {"cell": {"a": 8.233, "b": 14.259, "c": 8.277, "beta": 109.37}, "sites": [["Ba", "4i", 0.2376, 0, 0.729], ["Ba", "8j", 0.246, 0.3306, 0.73], ["Te", "2a", 0, 0, 0], ["Te", "4g", 0, 0.3351, 0], ["Se", "2d", 0, 0.5, 0.5], ["S", "4h", 0, 0.167, 0.5]], "relaxed_in": "r²SCAN+rVV10", "starting_structure": "a calculated one from the Alexandria database"}, "ground_state": {"method": "r²SCAN+rVV10", "program": "our DFT code", "energy_above_hull_meV_per_atom": 26, "magnetic_order": "none"}, "notes_on_the_results": {"notes": ["VASP then ran HSE06 on two of the defect's structures and on the perfect cell, with the atoms held. Those are the states that were stable in r²SCAN or might become so, and the hybrid hasn't tested any other charge. The valence-band top is the perfect cell's highest level, moved by r²SCAN's step from its k-point to the true top, and the gap of 2.3 eV is HSE06's by our DFT code. These values leave out spin–orbit coupling, which narrows the ground state's gap by 0.23 eV.", "As the Fermi level rises through the gap, the defect's charge goes from +1 to 0. (+1/0) is shallow: no deeper state of its electron was found, and a hydrogen-like model with a calculated band mass of 0.39 free-electron masses binds it by roughly 0.036 eV. No negative state was found to be stable in the gap.", "Counting from the valence-band top, the study from r²SCAN+rVV10's energies, in the same gap, has (+1/0) shallow, about 0.036 eV from the conduction-band bottom by a hydrogen-like model.", "At a charge of +1, it has 3 Ba at 2.64 to 3.48 Å, where Te had 6 Ba at 3.44 to 3.48 Å (of which 3 Ba are now 3.71 to 4.26 Å away), and lies 0.9 Å off the site.", "In HSE06 some of the charge is in a band at a charge of 0, so that state is left out.", "At a charge of −1 the extra electrons spread widely from each of the search's usual starting structures that settled in PBEsol, whose conduction band lies too low. So four distorted starting structures were relaxed again at a k-point where that band lies 0.33 eV higher. None gave a settled structure with those electrons localised in the gap. A DX centre isn't ruled out.", "These further numbers aren't settled. A state at a charge of 0 isn't counted, since some of the charge is in a band. If it is counted, then by HSE06's own states, at +1 and 0, (+1/0) lies 0.06 eV inside the conduction band. The energy of so spread an electron depends on the cell. At its one k-point, the perfect crystal's lowest empty level lies 0.25 eV above the conduction-band bottom, and the electron gains up to 0.07 eV by exchange with itself."], "on_the_method": {"known_error": "Twenty donors' levels were 0.13 eV from measured ones on average, but the eight deeper than 0.1 eV were 0.3 off and the worst 1.2."}}, "run_times": {"this_property": ["Our DFT code, r²SCAN single point, 2 runs (12 atoms): 15 s (3×3×3 k-mesh) and 36 s (100 k-points) on 4 vCPUs (AMD EPYC).", "Our DFT code, r²SCAN single point with band energies, 3 runs (12 atoms, 3×3×3 k-mesh): from 11 s (bands at 47 k-points) to 21 s (bands at 75 k-points) on 16 vCPUs (AMD EPYC), summing to 43 s.", "Our DFT code, HSE06 single point with band energies (12 atoms, 3×3×3 k-mesh, bands at 3 k-points): 3.8 min on 16 vCPUs (Intel Xeon).", "Our DFT code, r²SCAN single point with band energies (12 atoms, 36 k-points, bands at 4 k-points): 29 s on 4 vCPUs (Intel Xeon).", "Our DFT code, r²SCAN DFPT Γ-point phonons, permittivity and Born charges with their ground state (12 atoms, 32 k-points, further k-points of its own for the field's response): 98 s on 16 vCPUs (Intel Xeon).", "pydefect, finite-size charge corrections, 11 runs: 2 to 4 s each on 4 vCPUs, summing to 27 s.", "Its runs, timed or not, include those on the perfect crystal, and the semilocal search for the defect's structures."]}}